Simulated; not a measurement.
{"formula": "ZnGa4As4S", "space_group": "R3m", "property": "phonon spectrum", "method": {"name": "harmonic phonons by finite displacements in r²SCAN", "program": "The DFT code for the forces and phonopy 4.13 for the dynamical matrices, with our own scripts for the force constants, their interpolation and the sums", "known_error": "In our tests of r²SCAN on insulators without moments, the highest optical frequency at Γ, without any longitudinal shift, was typically 1.3% from the measured one (91 crystals) and the entropy at 298 K 1.2% (62), with nine in ten within about 6 and 4%, but one soft polar mode was 30% too low. Those tests had phonopy's usual interpolation, and not this one, which hasn't been tested against measurement. It's least sure for the softest sound waves, which it can make too stiff or too soft, and so for the displacements, above all in layers, chains or molecules."}, "notes": ["The force constants are from frozen waves at 4 distinct wavevectors, on a superlattice that is at least 7 Å across.", "The LO–TO splitting is from Born charges and ε∞ found by perturbation theory with r²SCAN.", "The optical frequencies at Γ are without the shift of the longitudinal modes.", "On a superlattice under 10 Å across the displacements may be off by 5% or more, since it has few of the long waves on which they rest.", "The sums over the modes are given whether or not the crystal survives to each temperature, and leave out anharmonicity and thermal expansion.", "An instability between the calculated wavevectors could be missed, as could a weak one to a uniform strain.", "The Debye temperature is that of a Debye spectrum with the same mean frequency, and can lie far from the usual one, which rests on the sound waves.", "Wavevectors q are in the reciprocal axes of the conventional cell."], "values": {"has_imaginary_modes": false, "highest_frequency_cm-1": 360, "optical_frequencies_at_gamma_cm-1": [45, 45, 49, 49, 62, 62, 65, 65, 103, 112, 183, 198, 218, 218, 243, 255, 265, 265, 265, 266, 266, 269, 269, 273, 273, 275, 344], "highest_longitudinal_frequency_at_gamma_cm-1": 360, "frequencies_at_zone_boundary_cm-1": {"q = (0, 0, 3/2)": [26, 26, 29, 29, 53, 57, 57, 58, 60, 60, 65, 65, 148, 160, 210, 218, 218, 238, 262, 265, 265, 266, 266, 270, 270, 273, 273, 273, 282, 360], "q = (1/2, 0, 1/2)": [64, 65, 76, 78, 82, 83, 89, 95, 99, 105, 163, 183, 198, 206, 220, 232, 235, 241, 241, 244, 253, 254, 258, 258, 259, 260, 262, 266, 275, 326], "q = (0, 1/2, 1)": [68, 70, 77, 80, 81, 83, 83, 84, 102, 107, 166, 188, 193, 198, 227, 232, 233, 240, 242, 244, 252, 255, 258, 258, 260, 260, 262, 266, 275, 327]}, "dispersion_cm-1": {"(ζ, 0, 0)": {"ζ = 0": [0, 0, 0, 45, 45, 49, 49, 62, 62, 65, 65, 103, 112, 183, 198, 218, 225, 243, 255, 265, 265, 265, 267, 267, 269, 270, 273, 275, 294, 344], "ζ = 3/4*": [50, 57, 58, 65, 72, 74, 78, 80, 108, 111, 114, 135, 155, 170, 199, 225, 228, 242, 253, 256, 260, 261, 262, 265, 266, 267, 269, 276, 284, 328], "ζ = 3/2": [68, 70, 77, 80, 81, 83, 83, 84, 102, 107, 166, 188, 193, 198, 227, 232, 233, 240, 242, 244, 252, 255, 258, 258, 260, 260, 262, 266, 275, 327]}, "(ζ, ζ, 0)": {"ζ = 0": [0, 0, 0, 45, 45, 49, 49, 62, 62, 65, 65, 103, 112, 183, 198, 218, 225, 243, 255, 265, 265, 265, 267, 267, 269, 270, 273, 275, 294, 344], "ζ = 1/3*": [77, 79, 80, 85, 85, 121, 123, 126, 127, 129, 157, 189, 190, 191, 203, 227, 227, 228, 229, 247, 249, 254, 255, 256, 263, 263, 266, 267, 270, 326], "ζ = 1/2": [68, 70, 77, 80, 81, 83, 83, 84, 102, 107, 166, 188, 193, 198, 227, 232, 233, 240, 242, 244, 252, 255, 258, 258, 260, 260, 262, 266, 275, 327]}, "(0, 0, ζ)": {"ζ = 0": [0, 0, 0, 45, 45, 49, 49, 62, 62, 65, 65, 103, 112, 184, 198, 218, 218, 243, 258, 265, 265, 266, 266, 269, 269, 273, 273, 275, 282, 360], "ζ = 3/4*": [14, 14, 28, 38, 38, 54, 54, 61, 61, 65, 65, 82, 132, 173, 205, 218, 218, 241, 260, 265, 265, 266, 266, 269, 269, 273, 273, 274, 282, 360], "ζ = 3/2": [26, 26, 29, 29, 53, 57, 57, 58, 60, 60, 65, 65, 148, 160, 210, 218, 218, 238, 262, 265, 265, 266, 266, 270, 270, 273, 273, 273, 282, 360]}}, "density_of_states": {"bin_width_cm-1": 20, "percent_of_modes": [0, 1, 3, 12, 11, 7, 2, 3, 3, 5, 3, 9, 15, 21, 1, 0, 3, 0]}, "mean_frequency_cm-1": 186, "mean_frequency_by_element_cm-1": {"Zn": 135, "Ga": 181, "As": 189, "S": 247}, "debye_temperature_of_the_mean_frequency_K": 357, "widest_gap_cm-1": 32, "branch_groups": [{"branches": 29, "range_cm-1": [0, 294], "kinetic_energy_percent": {"As": 41, "Ga": 41, "Zn": 10}}, {"branches": 1, "range_cm-1": [326, 360], "kinetic_energy_percent": {"S": 76, "Ga": 21}}], "zero_point_energy_meV_per_atom": 34.6, "vibrational_free_energy_meV_per_atom": {"50 K": 34, "100 K": 30, "200 K": 13, "298 K": -16, "600 K": -145, "1000 K": -375}, "vibrational_entropy_J_per_K_mol_atoms": {"50 K": 3.5, "100 K": 10.6, "200 K": 23.1, "298 K": 32.0, "600 K": 48.7, "1000 K": 61.3}, "isochoric_heat_capacity_J_per_K_mol_atoms": {"50 K": 6.6, "100 K": 14.3, "200 K": 21.1, "298 K": 23.1, "600 K": 24.5, "1000 K": 24.8}, "isochoric_specific_heat_at_298_K_J_per_g_K": 0.341, "mean_on_site_force_constant_N_per_m": {"Zn": 86, "Ga": 163, "As": 186, "S": 125}, "rms_displacement_along_one_axis_at_298_K_Å": {"Zn": 0.108, "Ga": 0.094, "As": 0.088, "S": 0.091}, "rms_displacement_along_one_axis_at_0_K_Å": {"Zn": 0.049, "Ga": 0.043, "As": 0.04, "S": 0.051}, "rms_displacement_by_axis_at_298_K_Å": {"Zn": {"c": 0.096, "perpendicular to c": 0.114}, "Ga": {"c": 0.095, "perpendicular to c": 0.094}, "As": {"c": 0.087, "perpendicular to c": 0.089}, "S": {"c": 0.086, "perpendicular to c": 0.093}}}, "structure": {"cell": {"a": 3.977, "c": 48.6}, "sites": [["Zn", "3a", 0, 0, 0], ["Ga", "3a", 0, 0, 0.1994], ["Ga", "3a", 0, 0, 0.3978], ["Ga", "3a", 0, 0, 0.6003], ["Ga", "3a", 0, 0, 0.7985], ["As", "3a", 0, 0, 0.1486], ["As", "3a", 0, 0, 0.5496], ["As", "3a", 0, 0, 0.7477], ["As", "3a", 0, 0, 0.9505], ["S", "3a", 0, 0, 0.3501]], "relaxed_in": "r²SCAN", "starting_structure": "a calculated one, made by putting other elements into a structure from the Materials Project or the Crystallography Open Database and relaxing it with the learned potential PET-OMat"}, "ground_state": {"method": "r²SCAN", "program": "dft", "energy_above_hull_meV_per_atom": 22, "magnetic_order": "none"}, "notes_on_the_results": {"notes": ["For the interpolation, each force constant, apart from the dipoles' part, which is summed by Ewald's method, is shared among its pair's periodic images, with weights that fall as the seventh power of their distance, and the shares are then adjusted to meet Born and Huang's conditions of rotational invariance and zero stress. That leaves the modes at the superlattice's own wavevectors as they were calculated.", "The zone's boundary is listed only where a wave doubles the cell. The softest mode there has 51% of its kinetic energy on As and 49% on Ga, and moves the atoms mostly perpendicular to c.", "The dispersion's lines are in the reciprocal axes of the conventional cell, and run from Γ up to the wave that doubles the primitive cell. A point with * is interpolated, which is least sure for the lowest branches, and can make a real mode imaginary, or an imaginary one real. At ζ = 0 the longitudinal modes have their shift for that direction. On a superlattice under 10 Å across, a low mode with * can be off by half or more, as one was in our test of HfVGe.", "The remaining notes are on the crystal's structure and ground state.", "At its size, the gap in r²SCAN is typically 20 to 40% too narrow, by our tests, and can be under half the real one."]}, "run_times": {"this_property": ["r²SCAN single point, 21 runs (10 atoms, 128 k-points): 24 to 43 s each on 4 vCPUs (AMD EPYC), summing to 14 min.", "r²SCAN single point, 50 runs (20 atoms, 64 k-points): 20 to 78 s each on 16 vCPUs, summing to 24 min.", "r²SCAN DFPT permittivity and Born charges with their ground state (10 atoms, 121 k-points, 484-point k-mesh for the density and further k-points of its own for the field's response): 2.3 min on 16 vCPUs (AMD EPYC).", "phonopy, phonon spectrum and thermal properties from given force constants (10 atoms): 2 s on 4 vCPUs (AMD EPYC).", "phonopy, phonon spectrum and thermal properties from given force constants (10 atoms): 16 s on 1 vCPU (Intel Xeon).", "phonopy, phonon density of states from given force constants (10 atoms): 6 s on 1 vCPU (Intel Xeon).", "phonopy, phonon dispersion from given force constants (10 atoms): 1 s on 1 vCPU (Intel Xeon).", "Together these used 8.0 vCPU-hours."]}}